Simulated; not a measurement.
{"formula": "CaPtGaSn", "space_group": "Cmc2_1", "property": "plasma frequency and Fermi velocity", "method": {"name": "r²SCAN", "program": "The DFT code and BoltzTraP2 26.3.1", "known_error": "In our tests on 28 metals, its plasma frequencies missed the measured ones by 13% in the median and were mostly too high, most of all in the magnets Fe and FeSn, at 1.7 and 2.6 times the measured."}, "notes": ["BoltzTraP2 interpolated the bands from 505 irreducible k-points. The sums over the Fermi surface are at 300 K, without spin–orbit coupling. The plasma frequency is Drude's, unscreened. All electrons are taken to have one mean free path λ, which isn't calculated. Correlations that make electrons heavier are left out."], "values": {"plasma_frequency_eV": 4.38, "rms_fermi_velocity_1e5_m_per_s": 7.51, "resistivity_times_mean_free_path_1e-16_ohm_m2": 20.2, "lowest_plasma_frequency_eV": 3.91, "highest_plasma_frequency_eV": 5.17, "resistivity_times_mean_free_path_along_best_axis_1e-16_ohm_m2": 14.6, "resistivity_times_mean_free_path_along_worst_axis_1e-16_ohm_m2": 25.2}, "structure": {"cell": {"a": 4.38, "b": 10.661, "c": 7.125}, "sites": [["Ca", "4a", 0, 0.0751, 0], ["Pt", "4a", 0, 0.2079, 0.4768], ["Ga", "4a", 0, 0.3465, 0.7826], ["Sn", "4a", 0, 0.3697, 0.1815]], "relaxed_in": "r²SCAN", "starting_structure": "a calculated one from the Open Quantum Materials Database"}, "ground_state": {"method": "r²SCAN", "program": "dft", "energy_above_hull_meV_per_atom": 0, "magnetic_order": "none"}, "notes_on_the_results": {"notes": ["The plasma frequency is 5.17 eV along a, 3.95 along b and 3.91 along c, with a root mean square of 4.38. On their own k-mesh, these sums have 0.27 states per eV and atom at the Fermi level.", "The resistivity times λ is 14.6 × 10⁻¹⁶ Ω m² along a, 24.7 along b and 25.2 along c, with a harmonic mean of 20.2."]}, "run_times": {"this_property": ["r²SCAN single point with band energies (8 atoms, 300 k-points, bands at 102 k-points): 37 s on 4 vCPUs (AMD EPYC).", "r²SCAN single point with band energies, 4 runs (8 atoms, 300 k-points): from 22 s (bands at 228 k-points) to 30 s (bands at 320 k-points) on 16 vCPUs (AMD EPYC), summing to 1.7 min.", "BoltzTraP2, band interpolation and Boltzmann transport, 3 runs (8 atoms, 5 bands): from 7 s (102 irreducible k-points) to 9 s (228 irreducible k-points) on 4 vCPUs (Intel Xeon), summing to 24 s.", "Together these used 32 vCPU-minutes."]}}